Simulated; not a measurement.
{"formula": "BaMn(SeO4)2", "space_group": "R-3", "property": "infrared spectrum", "method": {"name": "r²SCAN+U (U = 1.7 eV on Mn), from the harmonic vibrations at Γ and the Born charges, with those charges from Berry phases, and with the electronic permittivity in HSE06", "program": "dft", "known_error": "In our tests of r²SCAN on 200 measured infrared and Raman lines of 41 crystals, half of the frequencies were within 1.6% and nine in ten within 7%, soft ones worst, but no intensity was compared with a measurement; none of those tests was on a magnet."}, "notes": ["In our tests HSE06's electronic permittivity was 5% below the measured one in MnO, and 7 to 25% below PBEsol+U's in four oxides.", "By symmetry, the optical modes are 5Ag + 5Eg, seen in Raman spectra alone; and 6Au + 6Eu, seen in infrared spectra alone.", "Only a few kinds of bond are examined in naming a mode's motion, so it may also stretch others.", "The lines are at their harmonic, transverse frequencies. Stability away from Γ wasn't calculated. Intensities are areas, averaged over directions and for a mole of the formula as it's written. A relative one has the largest as 100, and is null where symmetry forbids the line. Brackets give the direction of the field that is absorbed. Only the main shares of the kinetic energy are given.", "The remaining notes are on the crystal's structure and ground state.", "In our tests on oxides of divalent Mn or Ni, the gap in r²SCAN with a U was mostly too narrow, by up to 1.8 eV.", "r²SCAN+U can choose the wrong magnetic order, or give one to a crystal that really has none."], "caution": "The crystal's structure or ground state is in some doubt; see the notes after the results.", "structure": {"cell": {"a": 5.106, "c": 22.674}, "sites": [["Ba", "3a", 0, 0, 0], ["Mn", "3b", 0, 0, 0.5], ["Se", "6c", 0, 0, 0.2447], ["O", "6c", 0, 0, 0.3176], ["O", "18f", 0.0025, 0.3107, 0.2239]], "relaxed_in": "r²SCAN+U (U = 1.7 eV on Mn)", "starting_structure": "a calculated one from the Alexandria database"}, "values": {"infrared_active_lines": 12, "strongest_line_cm-1": 850, "its_intensity_km_per_mol": 1982, "total_intensity_km_per_mol": 5012, "highest_polar_longitudinal_frequency_cm-1": 911, "lines": [{"frequency_cm-1": 85, "symmetry": "Eu (⊥ c)", "relative_intensity": 5, "raman_active": false, "kinetic_energy": "Ba 60%, O 22%"}, {"frequency_cm-1": 96, "symmetry": "Au (∥ c)", "relative_intensity": 6, "raman_active": false, "kinetic_energy": "Ba 68%, Se 16%, O 15%"}, {"frequency_cm-1": 107, "symmetry": "Eu (⊥ c)", "relative_intensity": 4, "raman_active": false, "kinetic_energy": "O 80%", "motion": "turns SeO₄ groups"}, {"frequency_cm-1": 114, "symmetry": "Eg", "relative_intensity": null, "raman_active": true, "kinetic_energy": "Se 52%, O 48%", "motion": "shifts SeO₄ groups"}, {"frequency_cm-1": 136, "symmetry": "Ag", "relative_intensity": null, "raman_active": true, "kinetic_energy": "Se 62%, O 38%", "motion": "shifts SeO₄ groups"}, {"frequency_cm-1": 169, "symmetry": "Au (∥ c)", "relative_intensity": 2, "raman_active": false, "kinetic_energy": "O 53%, Mn 44%"}, {"frequency_cm-1": 181, "symmetry": "Eg", "relative_intensity": null, "raman_active": true, "kinetic_energy": "O 95%", "motion": "turns SeO₄ groups"}, {"frequency_cm-1": 192, "symmetry": "Eu (⊥ c)", "relative_intensity": 25, "raman_active": false, "kinetic_energy": "Mn 70%, O 21%"}, {"frequency_cm-1": 259, "symmetry": "Ag", "relative_intensity": null, "raman_active": true, "kinetic_energy": "O 95%", "motion": "turns SeO₄ groups"}, {"frequency_cm-1": 268, "symmetry": "Au (∥ c)", "relative_intensity": 3, "raman_active": false, "kinetic_energy": "O 49%, Mn 43%", "motion": "stretches Mn–O"}, {"frequency_cm-1": 332, "symmetry": "Eu (⊥ c)", "relative_intensity": 5, "raman_active": false, "kinetic_energy": "O 95%", "motion": "bends SeO₄ groups"}, {"frequency_cm-1": 353, "symmetry": "Eg", "relative_intensity": null, "raman_active": true, "kinetic_energy": "O 98%", "motion": "bends SeO₄ groups"}, {"frequency_cm-1": 384, "symmetry": "Au (∥ c)", "relative_intensity": 23, "raman_active": false, "kinetic_energy": "O 77%, Se 22%", "motion": "bends SeO₄ groups"}, {"frequency_cm-1": 424, "symmetry": "Eu (⊥ c)", "relative_intensity": 36, "raman_active": false, "kinetic_energy": "O 74%, Se 23%", "motion": "bends SeO₄ groups"}, {"frequency_cm-1": 426, "symmetry": "Ag", "relative_intensity": null, "raman_active": true, "kinetic_energy": "O 89%", "motion": "bends SeO₄ groups"}, {"frequency_cm-1": 427, "symmetry": "Eg", "relative_intensity": null, "raman_active": true, "kinetic_energy": "O 80%, Se 20%", "motion": "bends SeO₄ groups"}, {"frequency_cm-1": 830, "symmetry": "Au (∥ c)", "relative_intensity": 9, "raman_active": false, "kinetic_energy": "O 97%", "motion": "stretches Se–O"}, {"frequency_cm-1": 831, "symmetry": "Ag", "relative_intensity": null, "raman_active": true, "kinetic_energy": "O 100%", "motion": "stretches Se–O symmetrically"}, {"frequency_cm-1": 844, "symmetry": "Au (∥ c)", "relative_intensity": 34, "raman_active": false, "kinetic_energy": "O 82%, Se 17%", "motion": "stretches Se–O antisymmetrically"}, {"frequency_cm-1": 846, "symmetry": "Eg", "relative_intensity": null, "raman_active": true, "kinetic_energy": "O 79%, Se 21%", "motion": "stretches Se–O antisymmetrically"}, {"frequency_cm-1": 850, "symmetry": "Eu (⊥ c)", "relative_intensity": 100, "raman_active": false, "kinetic_energy": "O 80%, Se 20%", "motion": "stretches Se–O antisymmetrically"}, {"frequency_cm-1": 888, "symmetry": "Ag", "relative_intensity": null, "raman_active": true, "kinetic_energy": "O 78%, Se 22%", "motion": "stretches Se–O antisymmetrically"}]}, "ground_state": {"method": "r²SCAN+U", "program": "dft", "energy_above_hull_meV_per_atom": 52, "magnetic_order": "ferromagnetic", "kind_of_order_is_decided_in_this_method": false}, "notes_on_the_results": {"notes": ["The Born charges, as means over directions and each element's atoms, are 2.69 for Ba, 2.65 for Mn, 3.35 for Se and −1.51 for O. A line's dipole needn't follow from the mean Born charges, since their principal values run from −2.21 to −0.97 for O.", "The remaining notes are on the crystal's structure and ground state.", "The magnetic order is undecided, since the lowest states are too close to rank with confidence.", "The gap depends on the order: in r²SCAN+U and on the same k-points, another state, with opposed spins and no net moment, has a gap that is 0.12 eV wider."]}, "run_times": {"this_property": ["r²SCAN+U finite-difference Γ-point phonons with their ground state (12 atoms, 64 k-points, spin-polarised): 65 s on 16 vCPUs (AMD EPYC).", "r²SCAN+U single point with Berry-phase polarisation (12 atoms, 5×5×5 k-mesh, spin-polarised): 15 s on 4 vCPUs (AMD EPYC).", "r²SCAN+U single point with Berry-phase polarisation, 12 runs (12 atoms, 5×5×5 k-mesh, spin-polarised): 15 to 18 s each on 16 vCPUs (AMD EPYC), summing to 3.2 min.", "HSE06 single point (12 atoms, 16 k-points, spin-polarised): 13 s on 16 vCPUs (AMD EPYC).", "HSE06 DFPT permittivity and Born charges with their ground state (12 atoms, 16 k-points, further k-points of its own for the field's response, spin-polarised): 93 s on 16 vCPUs (AMD EPYC).", "Together these used 98 vCPU-minutes."]}}